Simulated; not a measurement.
{"formula": "Y6CoTe5", "space_group": "C2/m", "property": "relaxed structure and formation energy", "method": {"name": "r²SCAN+rVV10", "program": "dft"}, "notes": ["A learned potential took the relaxation's first steps, and DFT finished it. No distortion of lower symmetry was looked for, except any that an order of spins or orbitals brings, so the crystal may be unstable against one.", "The values with spin–orbit coupling rest on a further run, with no atom moved and the spins started along c. All the others leave it out.", "The hull is built from a list of measured and predicted phases of these elements, in the same method. Most of those were relaxed by a learned potential and then loosely by DFT, which in a few left the potential's cell as it was.", "In our tests the cohesive energies of 22 transition metals missed by 0.4 eV per atom on average, and a compound carries its elements' errors in proportion.", "A label such as Y1 counts that element's sites, in the structure's order.", "Our list of phases has no other structure of this formula, so none was compared.", "r²SCAN+rVV10 can give a metal moments that are too large, or that the real one lacks, and can choose the wrong order."], "caution": "Some of these results are doubtful; see the notes after them.", "structure": {"cell": {"a": 7.528, "b": 13.003, "c": 7.464, "beta": 109.84}, "sites": [["Y", "4i", 0.213, 0, 0.7702], ["Y", "8j", 0.2129, 0.1438, 0.2158], ["Co", "2a", 0, 0, 0], ["Te", "2d", 0, 0.5, 0.5], ["Te", "4g", 0, 0.3359, 0], ["Te", "4h", 0, 0.1807, 0.5]], "relaxed_in": "r²SCAN+rVV10", "before_relaxation": {"source": "a guess, made by putting other elements into another crystal's structure, and relaxing or resizing it with learned potentials", "space_group": "C2/m", "cell": {"a": 7.574, "b": 13.069, "c": 7.484, "beta": 109.65}, "sites": [["Y", "4i", 0.2093, 0, 0.7712], ["Y", "8j", 0.2146, 0.1427, 0.217], ["Co", "2a", 0, 0, 0], ["Te", "2d", 0, 0.5, 0.5], ["Te", "4g", 0, 0.3359, 0], ["Te", "4h", 0, 0.1815, 0.5]]}}, "values": {"formation_energy_eV_per_atom": -1.378, "energy_above_hull_meV_per_atom": 0, "cohesive_energy_eV_per_atom": 5.01, "band_gap_eV": 0.0, "states_at_fermi_level_per_eV_per_atom": 0.21, "unenhanced_sommerfeld_coefficient_mJ_per_K2_per_mol_of_atoms": 0.49, "density_g_per_cm3": 5.95, "volume_Å3_per_atom": 28.64, "magnetic_order": "antiferromagnetic", "kind_of_order_is_decided_in_this_method": true, "net_moment_μB_per_formula_unit": 0.0, "formation_energy_with_spin_orbit_eV_per_atom": -1.371, "band_gap_with_spin_orbit_eV": 0.0, "states_at_fermi_level_with_spin_orbit_per_eV_per_atom": 0.21, "dimensions_of_bonding": 3, "is_polar": false, "nearest_neighbours_Å": {"Y–Co": 2.63, "Y–Te": 3.09}, "neighbours": {"Y1": "1 Co at 2.72 Å and 5 Te (2 at 3.11, 2 at 3.16 and 1 at 3.42 Å)", "Y2": "1 Co at 2.63 Å, 5 Te at 3.09 to 3.36 Å and 4 Y (1 at 3.69, 2 at 3.74 and 1 at 3.82 Å)", "Co": "6 Y (4 at 2.63 and 2 at 2.72 Å) [octahedron]", "Te1": "6 Y (4 at 3.09 and 2 at 3.42 Å)", "Te2": "6 Y at 3.11 Å", "Te3": "6 Y (2 at 3.10, 2 at 3.16 and 2 at 3.36 Å)"}, "lowest_mixture_of_other_formulas": [{"formula": "YTe", "space_group": "P6_3/mmc", "share_of_atoms": 0.708, "formation_energy_eV_per_atom": -1.578, "structure_is_by_analogy": true}, {"formula": "Y5Co2Te2", "space_group": "Cmcm", "share_of_atoms": 0.188, "formation_energy_eV_per_atom": -0.788, "structure_is_from": "the Materials Project"}, {"formula": "Y2Co2Te", "space_group": "P6_3/mmc", "share_of_atoms": 0.104, "formation_energy_eV_per_atom": -0.732, "structure_is_by_analogy": true}], "energy_above_that_mixture_meV_per_atom": -36}, "notes_on_the_results": {"notes": ["The states at the Fermi level are averaged over about 0.1 eV. Its bands overlap so little that this average may be what gives it most of them, so they and the Sommerfeld coefficient are only rough.", "Through its 5 Te, each Y shares edges with 8 Y, and corners with 9 Y (Y–Te–Y 73 to 180°). That count leaves out Co.", "The formation energy is relative to hcp Y (ferromagnetic in r²SCAN+rVV10, unlike the real metal; the moments lower that metal by about 40 meV per Y atom), ferromagnetic fcc Co (lower in r²SCAN+rVV10 than its usual form) and trigonal Te.", "The YTe in the mixture lies 35 meV per atom below a measured form, which is in space group Fm-3m (COD 9008769).", "The relaxed crystal is itself among the listed phases, one built by analogy with a form of Y₆CoSe₅.", "It has no gap, as the valence and conduction bands overlap, by at least 0.12 eV.", "With spin–orbit coupling it has no gap, as the valence and conduction bands overlap by at least 0.11 eV. Without it there is none, as they overlap by at least 0.12 eV. The two overlaps come from different k-points, so a change in them needn't all be the coupling's."], "on_the_method": {"known_error": "On compounds with a large volume per atom in our tests, it missed measured formation enthalpies by 0.06 eV per atom and volumes by 1.7% on average. Its competing phases and elements may have used any of our builds. Put on one zero, their energies agreed within 0.13 meV per atom in nine of ten, but about one magnetic run in fifty ended in another state."}}, "run_times": {"relaxation_and_ground_state": ["The learned potential PET-OMat, first guess at the structure, which DFT may not use (12 atoms): 7 s on 4 vCPUs (AMD EPYC).", "r²SCAN+rVV10 single point (12 atoms, 3×3×3 k-mesh, spin-polarised): 27 s on 4 vCPUs (AMD EPYC).", "r²SCAN+rVV10 single point, 23 runs: from 10 s (12 atoms, 135 k-points, light settings) to 2.7 min (48 atoms, 40 k-points, spin-polarised, light settings) on 16 vCPUs (AMD EPYC), summing to 16 min.", "r²SCAN+rVV10 relaxation, 2 runs (spin-polarised, 5 steps): 40 s (12 atoms, 5×5×5 k-mesh) and 52 s (24 atoms, 60 k-points) on 16 vCPUs (AMD EPYC).", "r²SCAN+rVV10 single point with band energies, 3 runs (24 atoms, 144 k-points, spin-polarised): from 69 s (bands at 11 k-points) to 2.0 min (bands at 119 k-points) on 16 vCPUs (AMD EPYC), summing to 4.5 min.", "r²SCAN+rVV10 single point with density of states (24 atoms, 30 k-points, 240-point k-mesh for the density of states, spin-polarised): 72 s on 16 vCPUs (AMD EPYC).", "r²SCAN+rVV10+SOC single point with density of states (24 atoms, 30 k-points, 240-point k-mesh for the density of states): 3.2 min on 16 vCPUs (AMD EPYC).", "r²SCAN+rVV10+SOC single point with band energies (24 atoms, 30 k-points, bands at 13 k-points): 2.3 min on 16 vCPUs (AMD EPYC).", "Together these used 7.7 vCPU-hours."]}}